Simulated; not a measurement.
{"formula": "CeAsO3", "space_group": "P2_1/c", "property": "magnetic ground state among collinear orders", "method": {"name": "r²SCAN+U (U = 1 eV on Ce)", "program": "dft", "known_error": "On oxides and halides of Ce and uranium we have tested it on only two measured magnets, which are too few to give its error."}, "notes": ["The moments are spins alone, and a site's is that within a sphere whose radius is about 0.4 of its atom's shortest bond.", "A label such as Ce1 counts that element's sites, in the structure's order.", "The electrons with a U may settle in several states, and this is the lowest that a search found in this cell. The moment on Ce is the spin alone, without the orbital moment, which opposes the spin and is usually larger.", "In our tests on UO₂, CeO₂ and CeF₃, the gap in r²SCAN+U was about 1 to 3 eV too narrow (against the measured gaps in Chen and Kaltsoyannis, J. Phys. Chem. C 126, 11426, 2022; Lukens et al., Chemical Science, 2023; and Itoh et al., Journal of Luminescence, 2009)."], "caution": "Some of these results are doubtful; see the notes after them.", "values": {"magnetic_order": "ferromagnetic", "kind_of_order_is_decided_in_this_method": false, "net_moment_μB_per_formula_unit": 1.0, "magnetisation_T": 0.16, "site_moments_μB": {"Ce1": 0.94, "Ce2": 0.95}}, "structure": {"cell": {"a": 9.097, "b": 7.835, "c": 8.286, "beta": 103.49}, "sites": [["Ce", "4e", 0.0123, 0.1881, 0.343], ["Ce", "4e", 0.4033, 0.1638, 0.7761], ["As", "4e", 0.205, 0.5173, 0.5485], ["As", "4e", 0.3122, 0.5896, 0.9379], ["O", "4e", 0.1115, 0.6076, 0.9114], ["O", "4e", 0.1321, 0.1726, 0.1173], ["O", "4e", 0.1557, 0.0322, 0.8321], ["O", "4e", 0.3125, 0.1364, 0.4577], ["O", "4e", 0.3805, 0.6339, 0.148], ["O", "4e", 0.395, 0.0383, 0.0887]], "relaxed_in": "r²SCAN+U (U = 1 eV on Ce)", "starting_structure": "a calculated one from the Materials Project"}, "ground_state": {"method": "r²SCAN+U", "program": "dft", "energy_above_hull_meV_per_atom": 6}, "notes_on_the_results": {"notes": ["The lowest orders that were compared lie within 1 meV per magnetic atom of each other, so in this method the crystal would order only below about 10 K, if at all, unless other pairs of spins couple more strongly.", "Learned potentials relaxed some other structures of this formula and put them higher, and DFT didn't calculate them, so one may still be lower.", "The magnetic order is undecided, since the lowest states are too close to rank with confidence. One of them has a net moment of 0.5 μB per formula unit, and the values are for another.", "This is the lowest state found from 53 collinear starts. With the full k-points, and relaxed only where that promised a gain, the best other state, in which the share of pairs that are opposed is half of Ce1–Ce2 at 3.90 Å, none of Ce1–Ce1 at 4.20 Å and half of Ce2–Ce2 at 4.36 Å, lies within 0.1 meV per Ce of it."]}}